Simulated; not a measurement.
{"fragment": "CCHC(C)CHC", "formula": "C6H2", "face": "Ru(10-11)", "about": "Part of a network of reactions for the thermal atomic layer deposition of Ru on itself. The slab was cut from the crystal at rev-vdW-DF2's lattice (a = 2.711, c = 4.276 Å), and is 6.5 Å thick, with its lowest 50% of atoms held. In rev-vdW-DF2 its surface energy is 10% above that of the lowest face that was tried, (0001). In rev-vdW-DF2's tests of this slab with Cl, CO and an adatom, a finer k-mesh than the energies' moved an energy of adsorption by up to 0.02 eV (1.0%), a wider cell (where the site was the same) by 0.008 eV (0.4%), and more held layers by 0.09 eV (4.8%), where the percentages are of those energies' mean size.", "method": "Plane-wave PAW DFT. rev-vdW-DF2 made the structures and vibrations, from starts that learned potentials proposed, and r²SCAN+rVV10, optB88-vdW and RPBE are single points on those structures. optB88-vdW is close kin to rev-vdW-DF2, so their agreement shows little, and RPBE has no dispersion, so it binds large fragments too weakly. A star marks what is adsorbed. Each fragment is alone in its cell on a clean face, where a film that grows is crowded and rough. Energies are electronic, with no zero-point energy unless they say so. The slab is Ru56, with its lowest 28 atoms held, in a cell of 0.93 nm² by 22.5 Å, with a dipole correction. Its k-mesh is 2×2 shifted for structures and 3×3 for energies, which are extrapolated from a Gaussian smearing of 0.2 eV. Each energy had a search for lower electronic states. rev-vdW-DF2's also tested for a magnet, and the other methods have spin only where it found one. Free molecules and solids were relaxed in rev-vdW-DF2 too, in cells and meshes of their own, and each method has one cutoff for them and the slab. Atoms count as bonded within 1.22 times the sum of their covalent radii plus 0.1 Å, and hollows of different stacking aren't told apart. Wavenumbers are with the slab held still, so by the reduced mass the stretch of a bond to one of its atoms is too low, by up to about half where that atom is much the lighter.", "search": "The learned potential PET-MAD relaxed 112 starts, which were made by docking it at random sites. It then tried 96 changes to the lowest. Another learned potential relaxed 144 more starts. DFT relaxed 2 of the proposed structures.", "known_errors": ["Against 9 binding energies of H, O and small molecules on Ru, Rh and Ir, derived from measurements, the mean absolute error was 0.33 eV (29% of the mean size) in rev-vdW-DF2, 0.49 (43%) in r²SCAN+rVV10, 0.33 (29%) in optB88-vdW and 0.29 (25%) in RPBE. In rev-vdW-DF2, all of them were too strong. RPBE's error is mostly that of NH₃ and two alkanes, which it binds too weakly or not at all. In rev-vdW-DF2, 7 differences between them of over 0.2 eV (0.61 on average) were 25% off, and 100% had the right sign. So rev-vdW-DF2 missed our pass mark (0.2 eV and 25%, with differences under 50% off and 85% right in sign). Trends between faces are barely tested. No measured case had a halogen, a precursor or a large ligand, or was on Mo or a compound.", "A random 75 early fragments were searched again, about three times as hard and from another seed. In rev-vdW-DF2 that found a state over 0.1 eV lower (3% of a mean formation energy) in 6 of them, by at most 0.8 eV. The larger ones among them had had about 50 to 65 starts on PET-MAD, where later ones have 112."], "first_starts_that_became_something_else_on_PET-MAD": {"CHCC(C)CHC*": 6, "cyclo[C(C)CHCCCH]*": 4, "CCHC(C)CC* + H*": 3, "CCHCCCHC*": 2, "others": 1}, "formation_energy_eV": {"reaction": "6 CH4(g) → CCHC(C)CHC* + 11 H2(g)", "rev-vdW-DF2": 5.16, "r²SCAN+rVV10": 5.83, "optB88-vdW": 5.51, "RPBE": 7.33, "range": "2.17 eV, 36% of their mean size (0.67 eV without RPBE)", "signs": "agree"}, "in_rev-vdW-DF2": {"bonded": "C to 3 Ru; C to 1 Ru (×3); C to 4 Ru (×2)", "bonds_to_the_slab_Å": {"C1–Ru(s)": [2.0, 2.04, 2.1], "C2–Ru(s)": [2.35], "C4–Ru(s)": [2.2], "C5–Ru(s)": [2.11, 2.14, 2.14, 2.21], "C6–Ru(s)": [2.23], "C8–Ru(s)": [2.09, 2.11, 2.2, 2.3]}, "own_bonds_Å": {"C1–C2": 1.42, "C2–H3": 1.1, "C2–C4": 1.5, "C4–C5": 1.47, "C4–C6": 1.46, "C6–H7": 1.1, "C6–C8": 1.45}, "bader_charge_e": -1.62, "bader_charges_e": {"C1": -0.48, "C2": -0.07, "H3": 0.07, "C4": -0.05, "C5": -0.54, "C6": -0.07, "H7": 0.07, "C8": -0.53}, "work_function_eV": {"clean": 5.2, "with_it": 4.78}, "d_band_centre_of_the_bonded_atoms_when_clean_eV": -1.38, "largest_move_of_a_slab_atom_Å": 0.13, "wavenumbers_cm-1": "237 254 290 352 369 398 421 454 514 537 557 625 680 770 836 891 1086 1105 1131 1180 1277 1296 3030 3032", "poses_and_their_eV_above_it_on_the_structures_mesh": [["C to 3 Ru; C to 1 Ru (×3); C to 4 Ru (×2)", 0.0], ["C to 4 Ru; C to 2 Ru; C to 1 Ru (×2); C to 3 Ru (×2)", 0.47]], "structure_Å": "C1 0.00 0.00 1.28; C2 -0.20 1.16 2.07; H3 0.40 1.42 2.95; C4 -1.46 1.91 1.78; C5 -2.42 1.29 0.87; C6 -1.59 3.36 1.89; H7 -0.89 3.94 2.51; C8 -2.53 4.01 0.99; Ru(s) -1.22 -0.05 -0.31; Ru(s) 1.05 1.39 0.10; Ru(s) 0.99 -1.37 0.13; Ru(s) -1.18 2.76 -0.22; Ru(s) -3.84 2.66 0.05; Ru(s) -3.86 -0.03 0.05; Ru(s) -1.22 5.43 -0.26; Ru(s) -3.84 5.40 0.10"}, "run_times": ["a search for a fragment's poses with the learned potential PET-MAD (64 atoms): 451 s on 16 vCPUs (AMD EPYC).", "relaxations with a learned potential, and not DFT (64 atoms): 19 s on one shared H100.", "rev-vdW-DF2 relaxation of a slab, 3 runs (56 to 64 atoms): 27 to 101 s each on 16 vCPUs (AMD EPYC, Intel Xeon).", "rev-vdW-DF2 single point on a slab, with a search for lower electronic states, 3 runs (56 to 64 atoms): 19 to 220 s each on 16 vCPUs (AMD EPYC).", "r²SCAN+rVV10 single point on a slab, with a search for lower electronic states, 2 runs (56 to 64 atoms): 134 to 139 s each on 16 vCPUs (AMD EPYC).", "optB88-vdW single point on a slab, with a search for lower electronic states, 2 runs (56 to 64 atoms): 45 to 51 s each on 16 vCPUs (AMD EPYC).", "RPBE single point on a slab, with a search for lower electronic states, 2 runs (56 to 64 atoms): 35 to 65 s each on 16 vCPUs (Intel Xeon).", "rev-vdW-DF2 force constants of an adsorbate by finite differences in the DFT code, 2 runs (64 atoms): 240 to 295 s each on 16 vCPUs (AMD EPYC)."]}